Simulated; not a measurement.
{"material": "amorphous Sb₂Se₃", "nominal_atomic_percent": {"Sb": 40.0, "Se": 60.0}, "how_its_cells_were_made": "A learned potential (a NEP) cooled 6 melts of about 100 atoms (starting temperature 1200 K) at 0.7 to 2.1 K/ps, under 0.3 GPa, and another, PET-MAD, annealed them. VASP, in r²SCAN+rVV10 without spin, then relaxed each glass's atoms and volume at 0 K. The melts were cooled under a load, which was chosen to bring six trial glasses near their measured densities. So fast a quench leaves more disorder than a real glass has, and the composition may really crystallise or unmix.", "cell": "Number 3 of 6. One cell's values scatter about the glass's.", "atoms_in_the_cell": {"Sb": 40, "Se": 60}, "structure": {"method": "A learned potential's quench, last relaxed in r²SCAN+rVV10 by our DFT code.", "cubic_cell_side_angstrom": 14.529, "positions_angstrom": {"Sb": [[8.58, 6.27, 11.6], [13.8, 4.44, 12.45], [6.78, 6.16, 4.73], [4.53, 9.95, 1.75], [12.24, 14.03, 11.77], [14.06, 6.76, 3.68], [4.19, 3.38, 9.14], [5.78, 7.2, 9.3], [13.63, 0.13, 1.24], [4.11, 2.31, 2.52], [6.76, 5.64, 1.3], [0.58, 13.89, 4.37], [0.63, 12.43, 9.15], [11.45, 11.34, 8.29], [4.25, 8.63, 5.94], [7.58, 11.35, 6.68], [0.83, 10.66, 0.66], [3.17, 3.82, 13.57], [6.24, 2.28, 6.01], [10.31, 0.09, 6.32], [10.45, 10.31, 12.04], [1.48, 0.15, 12.44], [13.5, 8.26, 12.53], [9.75, 2.26, 3.41], [8.48, 13.48, 10.67], [3.9, 13.19, 6.11], [14.47, 5.89, 8.64], [10.35, 2.76, 10.94], [10.42, 5.89, 8.29], [14.53, 10.05, 6.18], [4.35, 13.85, 9.89], [10.69, 8.67, 5.24], [8.62, 11.29, 2.84], [6.62, 10.39, 11.82], [13.29, 3.26, 5.2], [5.96, 13.9, 0.71], [10.28, 7.59, 1.1], [8.79, 2.66, 14.17], [2.63, 7.27, 14.24], [2.58, 4.59, 5.76]], "Se": [[12.4, 4.35, 9.06], [10.37, 4.76, 12.71], [12.19, 9.91, 14.08], [10.42, 7.62, 10.23], [6.51, 11.57, 4.3], [13.33, 12.64, 7.01], [3.72, 1.64, 11.08], [2.57, 12.46, 11.24], [0.89, 3.93, 3.83], [12.3, 5.68, 5.29], [1.52, 0.37, 2.17], [4.19, 1.64, 14.48], [6.73, 11.31, 0.81], [1.1, 7.55, 5.63], [0.97, 3.73, 7.64], [4.41, 6.86, 3.95], [12.36, 8.93, 7.46], [8.62, 4.41, 9.36], [5.08, 5.15, 10.83], [9.73, 14.25, 3.83], [8.34, 0.31, 0.88], [6.49, 3.53, 2.94], [13.27, 12.72, 3.0], [2.18, 11.79, 4.68], [3.56, 7.07, 7.95], [12.32, 2.66, 2.83], [8.38, 10.84, 9.84], [6.85, 8.27, 6.39], [2.17, 14.19, 7.83], [3.43, 5.16, 1.24], [3.16, 11.8, 0.55], [1.22, 9.58, 12.81], [3.61, 2.11, 5.63], [4.69, 9.3, 10.46], [10.22, 11.23, 5.25], [9.67, 12.66, 12.93], [6.19, 4.74, 6.8], [5.22, 0.02, 3.16], [14.32, 0.74, 10.55], [1.08, 5.69, 11.01], [13.79, 6.34, 14.3], [1.48, 10.07, 8.29], [4.98, 8.41, 14.23], [10.83, 14.38, 9.56], [8.05, 1.76, 11.8], [4.97, 11.42, 7.66], [8.6, 8.65, 2.9], [9.35, 5.26, 1.83], [12.57, 8.99, 3.5], [12.66, 11.0, 10.59], [9.8, 2.67, 6.04], [1.9, 8.45, 1.9], [6.18, 1.76, 8.58], [6.71, 4.3, 13.66], [11.63, 1.65, 13.17], [0.74, 2.89, 13.97], [8.63, 8.1, 13.7], [7.97, 13.9, 7.29], [5.89, 12.9, 12.04], [14.33, 13.02, 13.76]]}}, "density": {"method": "The volume that VASP's r²SCAN+rVV10 gave after the learned potential's quench.", "known_error": "It was about 4% under the measured density in 32 chalcogenide glasses and films.", "g_per_cm3": 5.2}, "thermal_conductivity": {"method": "Calculated by the harmonic theory of Allen and Feldman, in r²SCAN+rVV10 without spin, by our plane-wave PAW DFT code. That relaxed the cell's atoms again at its volume, to 0.003 eV/Å, and found its force constants by perturbation theory, at 300 eV and Γ. They were interpolated to 4×4×4 wavevectors, with the long-ranged forces of the Born charges. A mode's diffusivity sums its couplings to the others by the heat flux, and we gave that sum's delta function a Gaussian's standard deviation of 0.33 meV, which is four spacings of the lower half of the modes. The modes have Bose–Einstein statistics, and the structure is frozen at every temperature. Anharmonicity, the long free paths of sound waves, any electrons' heat and a film's interfaces are left out.", "known_error": "It usually reads low, and it failed its check on changes. For about 35 chalcogenide glasses and films at room temperature, it gave a median of about 0.75 of the measured value, and 0.6 to 1.15 for eight in ten. Most bulk selenides read about 0.7, as did Ge₂Sb₂Te₅, the best-measured film, while one laboratory's films and two Te-rich glasses mostly read high. It followed the changes among bulk Ge–Ga–Se glasses, but among like tellurides it did worse than assuming none. Other temperatures are unchecked, and many such glasses soften or crystallise below 600 K.", "at_300_k_w_per_m_k": 0.189, "along_x_y_and_z_at_300_k_w_per_m_k": [0.18, 0.209, 0.178], "by_temperature_w_per_m_k": {"100 K": 0.165, "150 K": 0.179, "200 K": 0.184, "250 K": 0.187, "300 K": 0.189, "400 K": 0.191, "500 K": 0.191, "600 K": 0.192}}, "dielectric_response": {"method": "Perturbation theory in r²SCAN+rVV10 by our DFT code, on one shifted k-point, with the ions' part from the harmonic modes at Γ. One soft mode can dominate that part in a cell.", "known_error": "These weren't checked against measurements, and defect levels in a quenched cell's gap can inflate them. In 99 chalcogenide cells the electronic constant was a median 6% above that of a method in VASP, and the static one 9%.", "electronic_dielectric_constant": 10.8, "static_dielectric_constant": 28.9, "mean_born_charges_e": {"Sb": 3.41, "Se": -2.27}}, "notes_on_the_results": {"remarks": ["1 of the 6 melts showed Bragg peaks at first, and ended amorphous only when cooled again, faster."]}, "run_times": ["r²SCAN+rVV10 relaxation, perturbation theory with a field and Allen–Feldman sums in our DFT code (100 atoms): 1,272 s on 16 vCPUs (AMD EPYC)."]}